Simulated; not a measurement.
{"material": "amorphous SiO₂/largely crystalline HfO₂ with an oxide layer of 50% Y and 50% Zr", "family": "dipole layers between amorphous silica and largely crystalline hafnia", "design": {"dopant": "Y", "codopant": "Zr", "share": 50}, "added_cations_1e14_per_cm2": {"Y": 3.63, "Zr": 3.63}, "method": "Learned potentials made this structure. NEP89 quenched the two films, and PET-MAD relaxed them, and then, with every mass set to 25 u, melted the middle of the stack at 5000 K, held it at 3200 K for 4.5 ps, cooled it to 1400 K in 9 ps and then to 100 K, and relaxed it. r²SCAN at 500 eV (PAW, Γ point, dipole correction) then relaxed it for up to 12 steps, towards 0.12 eV/Å. Atoms tagged 0 stayed where the potentials put them, and those tagged 2 moved as one body. The undoped stacks' and crystalline oxides' values were calculated beforehand in the DFT code, with the same PAW files. A threshold shift is the vacuum step of a blank, which is the same stack with a layer of HfO₂, less this stack's.", "check_against_measurements": "This method missed its check: for six elements, differences between mean shifts were 0.32 V off, where 0.25 was allowed and predicting no change gives 0.44. That supports a large change's direction, and not its size. The other quantities are unchecked. Measured with Y alone, in other stacks: −0.14 V for 0.1 nm of its oxide, and −0.22 V for 0.7 nm (Zheng et al., IEEE Transactions on Electron Devices, 2022). No measured shift was compared for Zr.", "limits": "There is no silicon channel, gate metal or fixed charge, and the layer was put at the interface by hand. The potentials have no explicit long-range electrostatics. PET-MAD's energies favour large dipoles more than r²SCAN's do, so it probably exaggerates differences between layers. The slab's free faces can set its gap. The melt's height is fixed by an assumed volume for each oxide, which the added thickness mostly repeats.", "note": "This is one small glass. Its step scatters from glass to glass by 0.6 to 1.2 V, depending on the layer, so only the mean of many is a prediction. A state's shares are as the DFT code divides it among the atoms, and another division would give other shares.", "zero_of_the_shifts": "The blank only adds HfO₂ to HfO₂, which should shift nothing, yet its vacuum step lies 0.26 ± 0.05 V from that of the stack with no layer, for an unknown cause. So the zero of these shifts is unsure by about that much, and those from the blank were mostly more negative than the measured ones.", "threshold_shift_of_all_cells_V": {"mean": -0.286, "standard_error": 0.068, "cells": 128, "mean_from_the_stack_with_no_layer": -0.021}, "r2SCAN": {"vacuum_step_hafnia_less_silica_eV": -1.753, "slab_gap_eV": 4.038, "highest_filled_state_shares": {"O": 0.95, "Si": 0.04, "Hf": 0.0, "Y": 0.01, "Zr": 0.0}, "lowest_empty_state_shares": {"O": 0.43, "Si": 0.0, "Hf": 0.42, "Y": 0.02, "Zr": 0.13}, "threshold_shift_V": 0.233, "largest_force_left_eV_per_angstrom": 0.08, "dopants": {"Y": {"effective_coordination_number": 4.23, "oxygen_bond_angstrom": 2.197, "share_of_its_oxygens_on_Si": 0.44, "share_of_its_oxygens_on_Hf": 0.39}, "Zr": {"effective_coordination_number": 5.05, "oxygen_bond_angstrom": 2.056, "share_of_its_oxygens_on_Si": 0.24, "share_of_its_oxygens_on_Hf": 0.62}}, "Si_O_Si_bridges": 42, "oxygens_on_one_Si": 12, "O_O_bonds": 0}, "structure_from_the_learned_potentials": {"cell_angstrom": [10.5, 10.5, 29.0], "elements": "O Si O Si O O O Si O O Si Si O O Si Si O Si O Si O O O O O O Si O O Si Si O Si O O O O O O O O O Si O Si Si Si Si O O O O O O O O Si Si O O O O Si Si O O Si O O O O Si O O Hf O Hf O O O O O O O Hf Hf O Hf O O O O O O O O O O O Hf O Hf O O O Hf Hf O Hf O Hf O O O O Hf O O O O O Hf Hf Hf O Hf O Hf O O O O O Hf Hf O Hf Hf Hf O Hf O Hf O Y O Y Zr O O Zr O O O Zr O O O Zr Y O O O O O Y", "tags": "1001101011100111000101100011100111001000000110010111100010001011001111101211211111111112221221112222222121112221222121212221111122212112222111221111111111111111111111", "positions_angstrom": [[3.589, 9.593, 11.007], [8.084, 5.656, 6.48], [2.458, 1.23, 7.676], [2.741, 0.483, 11.301], [4.053, 6.147, 9.815], [4.621, 7.228, 5.385], [2.89, 3.111, 9.597], [8.967, 0.831, 7.064], [6.567, 7.004, 14.132], [4.133, 7.168, 12.064], [7.038, 2.922, 15.659], [7.81, 8.662, 6.681], [7.625, 8.585, 8.314], [10.433, 3.604, 12.624], [4.693, 8.665, 11.687], [6.67, 9.281, 9.45], [8.011, 5.58, 8.108], [2.859, 3.557, 5.647], [8.404, 7.239, 6.153], [5.873, 8.452, 14.466], [5.014, 1.647, 7.122], [8.397, 0.056, 12.818], [8.049, 6.499, 10.499], [6.356, 9.006, 6.049], [0.539, 3.223, 7.844], [4.599, 8.04, 7.848], [4.37, 2.865, 10.381], [9.192, 0.389, 15.124], [5.186, 9.157, 13.15], [5.016, 5.669, 5.799], [3.93, 6.607, 8.274], [7.485, 10.387, 10.326], [1.224, 7.383, 9.09], [3.351, 2.427, 18.128], [9.648, 1.973, 6.115], [4.716, 5.544, 7.377], [1.626, 0.708, 10.087], [10.43, 6.488, 8.832], [6.643, 5.344, 5.715], [5.637, 10.237, 8.638], [2.336, 6.854, 8.032], [2.965, 3.714, 7.258], [6.07, 1.26, 8.27], [2.501, 5.194, 12.092], [7.787, 0.371, 14.322], [10.417, 3.417, 6.326], [4.815, 8.59, 6.319], [3.076, 6.32, 11.124], [9.85, 0.458, 8.358], [5.9, 8.388, 10.599], [8.918, 2.025, 11.116], [3.86, 1.645, 11.364], [1.803, 7.179, 10.605], [3.967, 4.629, 5.052], [7.546, 1.38, 7.622], [0.984, 8.976, 8.924], [8.648, 0.465, 11.247], [3.644, 0.997, 6.534], [3.87, 9.921, 6.104], [9.304, 4.615, 6.095], [1.983, 0.289, 12.684], [1.226, 3.705, 5.343], [9.18, 3.602, 11.553], [9.007, 5.783, 9.426], [8.76, 9.914, 6.276], [3.258, 1.998, 5.287], [0.376, 10.345, 9.491], [5.514, 2.706, 16.27], [5.635, 2.26, 9.476], [2.755, 3.144, 14.276], [9.992, 10.108, 10.88], [2.073, 2.758, 8.21], [3.341, 7.581, 18.315], [3.227, 8.999, 22.126], [8.474, 3.582, 18.645], [6.695, 10.058, 18.204], [1.474, 7.885, 22.412], [6.555, 7.525, 18.215], [10.266, 7.652, 18.351], [4.98, 5.091, 19.719], [1.562, 8.122, 16.536], [8.469, 5.066, 20.114], [4.965, 10.307, 20.094], [4.89, 2.307, 20.305], [3.287, 1.077, 19.774], [3.198, 6.188, 19.825], [6.659, 2.563, 18.596], [10.225, 10.472, 23.515], [8.474, 4.07, 23.941], [4.973, 4.069, 23.948], [4.995, 7.617, 20.277], [8.476, 1.264, 23.89], [1.477, 9.324, 23.938], [4.971, 5.361, 16.626], [8.388, 7.614, 20.134], [1.545, 7.642, 20.202], [10.224, 9.0, 22.125], [8.473, 9.322, 23.94], [4.974, 6.512, 23.891], [3.226, 5.219, 23.517], [10.222, 1.222, 21.93], [3.227, 10.469, 23.517], [1.472, 6.514, 23.884], [8.48, 2.303, 20.316], [1.471, 1.265, 23.887], [10.176, 0.839, 19.897], [10.222, 6.192, 19.805], [10.201, 10.194, 17.911], [6.725, 10.47, 23.517], [3.227, 3.75, 22.126], [8.473, 2.634, 22.415], [8.496, 10.253, 19.904], [6.721, 3.751, 22.127], [3.226, 1.223, 21.935], [4.975, 9.321, 23.944], [1.431, 3.643, 18.539], [6.719, 6.473, 21.935], [1.588, 2.394, 20.205], [6.722, 9.001, 22.125], [1.447, 5.102, 20.1], [10.224, 6.472, 21.93], [8.473, 7.885, 22.414], [6.723, 5.219, 23.519], [1.553, 8.867, 18.492], [7.249, 4.493, 15.275], [8.364, 8.735, 18.404], [1.209, 2.828, 16.621], [4.986, 8.941, 18.636], [1.477, 4.072, 23.94], [3.226, 6.473, 21.933], [4.978, 1.264, 23.893], [2.893, 5.004, 18.035], [8.476, 6.511, 23.884], [6.751, 6.202, 16.162], [6.724, 6.194, 19.788], [10.226, 3.748, 22.125], [4.975, 7.883, 22.416], [1.476, 2.634, 22.413], [10.226, 5.22, 23.514], [4.996, 4.109, 11.168], [6.683, 0.998, 19.832], [10.21, 4.824, 18.216], [4.974, 2.633, 22.417], [6.723, 1.225, 21.933], [6.488, 5.628, 11.736], [4.974, 8.045, 15.782], [0.312, 10.08, 13.717], [10.441, 7.16, 15.895], [7.103, 1.818, 14.434], [7.073, 5.002, 17.997], [5.02, 3.783, 18.056], [6.917, 9.644, 14.887], [3.301, 10.138, 18.144], [10.162, 2.265, 18.485], [1.507, 4.375, 13.566], [1.292, 5.715, 15.16], [1.452, 10.353, 19.919], [7.874, 4.191, 12.245], [10.269, 1.341, 16.582], [3.203, 6.56, 16.313], [1.283, 0.493, 15.514], [8.386, 2.599, 16.614], [10.33, 8.108, 14.278], [9.528, 4.39, 10.152], [8.458, 7.395, 16.528], [3.014, 1.82, 15.861]]}, "structure_after_r2SCAN": {"cell_angstrom": [10.5, 10.5, 29.0], "elements": "O Si O Si O O O Si O O Si Si O O Si Si O Si O Si O O O O O O Si O O Si Si O Si O O O O O O O O O Si O Si Si Si Si O O O O O O O O Si Si O O O O Si Si O O Si O O O O Si O O Hf O Hf O O O O O O O Hf Hf O Hf O O O O O O O O O O O Hf O Hf O O O Hf Hf O Hf O Hf O O O O Hf O O O O O Hf Hf Hf O Hf O Hf O O O O O Hf Hf O Hf Hf Hf O Hf O Hf O Y O Y Zr O O Zr O O O Zr O O O Zr Y O O O O O Y", "tags": "1001101011100111000101100011100111001000000110010111100010001011001111101211211111111112221221112222222121112221222121212221111122212112222111221111111111111111111111", "positions_angstrom": [[3.58, 9.587, 10.758], [8.084, 5.656, 6.48], [2.458, 1.23, 7.676], [2.773, 0.464, 11.186], [4.055, 6.168, 9.82], [4.621, 7.228, 5.385], [2.9, 3.126, 9.589], [8.967, 0.831, 7.064], [6.403, 7.201, 13.932], [4.043, 7.247, 12.05], [7.148, 3.057, 15.154], [7.81, 8.662, 6.681], [7.625, 8.585, 8.314], [10.467, 3.479, 12.511], [4.634, 8.701, 11.565], [6.659, 9.27, 9.416], [8.011, 5.58, 8.108], [2.859, 3.557, 5.647], [8.404, 7.239, 6.153], [5.755, 8.658, 14.306], [5.014, 1.647, 7.122], [8.306, -0.077, 12.59], [8.082, 6.48, 10.505], [6.356, 9.006, 6.049], [0.539, 3.223, 7.844], [4.599, 8.04, 7.848], [4.387, 2.871, 10.358], [9.175, 0.344, 14.802], [5.043, 9.338, 13.0], [5.016, 5.669, 5.799], [3.93, 6.607, 8.274], [7.519, 10.412, 10.163], [1.22, 7.384, 9.078], [3.394, 2.425, 17.59], [9.648, 1.973, 6.115], [4.716, 5.544, 7.377], [1.615, 0.768, 10.033], [10.43, 6.488, 8.832], [6.643, 5.344, 5.715], [5.637, 10.237, 8.638], [2.336, 6.854, 8.032], [2.965, 3.714, 7.258], [6.07, 1.26, 8.27], [2.506, 5.168, 12.046], [7.764, 0.422, 14.037], [10.417, 3.417, 6.326], [4.815, 8.59, 6.319], [3.054, 6.326, 11.11], [9.85, 0.458, 8.358], [5.915, 8.388, 10.583], [8.962, 1.99, 10.976], [3.896, 1.612, 11.296], [1.775, 7.173, 10.595], [3.967, 4.629, 5.052], [7.546, 1.38, 7.622], [0.984, 8.976, 8.924], [8.663, 0.446, 11.097], [3.644, 0.997, 6.534], [3.87, 9.921, 6.104], [9.304, 4.615, 6.095], [2.062, 0.164, 12.574], [1.226, 3.705, 5.343], [9.224, 3.552, 11.44], [9.02, 5.779, 9.41], [8.76, 9.914, 6.276], [3.258, 1.998, 5.287], [0.404, 10.36, 9.447], [5.655, 2.847, 15.788], [5.657, 2.278, 9.463], [2.977, 2.988, 13.937], [10.039, 10.092, 10.845], [2.073, 2.758, 8.21], [3.335, 7.598, 17.84], [3.269, 8.981, 21.602], [8.516, 3.585, 18.164], [6.762, 10.059, 17.688], [1.517, 7.867, 21.887], [6.603, 7.513, 17.704], [10.334, 7.641, 17.833], [5.034, 5.093, 19.21], [1.592, 8.149, 16.031], [8.519, 5.063, 19.616], [4.98, 10.304, 19.485], [4.92, 2.298, 19.79], [3.325, 1.082, 19.242], [3.256, 6.191, 19.319], [6.705, 2.568, 18.109], [10.268, 10.454, 22.99], [8.516, 4.052, 23.416], [5.015, 4.051, 23.424], [5.042, 7.621, 19.735], [8.519, 1.246, 23.365], [1.519, 9.306, 23.414], [5.035, 5.481, 16.144], [8.447, 7.609, 19.62], [1.568, 7.641, 19.702], [10.266, 8.982, 21.601], [8.516, 9.304, 23.416], [5.016, 6.494, 23.366], [3.268, 5.201, 22.992], [10.264, 1.204, 21.405], [3.269, 10.451, 22.993], [1.514, 6.495, 23.359], [8.536, 2.288, 19.802], [1.513, 1.247, 23.362], [10.196, 0.826, 19.394], [10.269, 6.192, 19.292], [10.172, 10.194, 17.477], [6.767, 10.452, 22.992], [3.27, 3.732, 21.601], [8.515, 2.616, 21.89], [8.51, 10.247, 19.458], [6.763, 3.732, 21.603], [3.269, 1.205, 21.41], [5.018, 9.302, 23.419], [1.486, 3.66, 18.006], [6.762, 6.455, 21.41], [1.652, 2.413, 19.677], [6.764, 8.983, 21.6], [1.493, 5.1, 19.564], [10.267, 6.454, 21.406], [8.516, 7.867, 21.89], [6.766, 5.2, 22.994], [1.588, 8.883, 17.988], [7.355, 4.628, 14.767], [8.421, 8.777, 17.923], [1.228, 2.856, 16.052], [5.015, 8.935, 18.001], [1.52, 4.053, 23.416], [3.268, 6.455, 21.408], [5.02, 1.245, 23.368], [2.981, 4.998, 17.537], [8.518, 6.493, 23.36], [6.852, 6.25, 15.794], [6.76, 6.202, 19.293], [10.268, 3.73, 21.601], [5.017, 7.864, 21.891], [1.519, 2.616, 21.889], [10.268, 5.201, 22.989], [5.002, 4.116, 11.151], [6.702, 0.984, 19.308], [10.251, 4.846, 17.684], [5.016, 2.614, 21.893], [6.766, 1.206, 21.408], [6.527, 5.591, 11.727], [4.851, 8.374, 15.64], [0.254, 9.93, 13.367], [10.491, 7.08, 15.529], [7.216, 1.924, 13.967], [7.12, 4.999, 17.516], [5.046, 3.823, 17.513], [6.802, 9.835, 14.712], [3.301, 10.179, 17.555], [10.23, 2.286, 18.007], [1.581, 4.175, 13.465], [1.377, 5.634, 14.905], [1.498, 10.366, 19.404], [7.911, 4.129, 12.116], [10.285, 1.384, 16.131], [3.236, 6.604, 15.842], [1.231, 0.409, 15.164], [8.474, 2.724, 16.117], [10.339, 7.946, 13.86], [9.578, 4.374, 10.072], [8.514, 7.464, 16.081], [3.03, 1.579, 15.452]]}, "run_times": ["melt and quench of 2 cells with the learned potential PET-MAD, 64 runs (166 atoms): 2,063 to 6,118 s each on 4 vCPUs (AMD EPYC, Intel Xeon).", "r²SCAN relaxation, 128 runs (166 atoms): 125 to 1,102 s each on 16 vCPUs (AMD EPYC, Intel Xeon).", "HSE06 single point, 4 runs (166 atoms): 423 to 1,475 s each on 16 vCPUs (AMD EPYC, Intel Xeon)."]}